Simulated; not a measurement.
{"formula": "CsNb4Br11", "space_group": "Pmma", "property": "point defect", "of": {"defect": "O on Br's site", "site": ["Br", "4j", 0.0873, 0.5, 0.2224]}, "method": {"name": "HSE06 supercell at one k-point, with the atoms held where r²SCAN+rVV10 left them after a search in PBEsol, and corrected for its size", "program": "VASP 6.6.1, with our DFT code for the band gap and the permittivities, and pydefect 0.10.1 for the correction"}, "notes": ["Only the nearest neighbours are listed, so longer bonds may be left out."], "caution": "Some of these results are doubtful; see the notes after them.", "structure": {"cell": {"a": 16.961, "b": 7.289, "c": 7.014}, "sites": [["Cs", "2e", 0.25, 0, 0.4954], ["Nb", "4g", 0, 0.2934, 0], ["Nb", "4j", 0.1388, 0.5, 0.8787], ["Br", "2f", 0.25, 0.5, 0.584], ["Br", "4i", 0.0849, 0, 0.1379], ["Br", "4j", 0.0873, 0.5, 0.2224], ["Br", "4k", 0.25, 0.2623, 0.0137], ["Br", "8l", 0.0778, 0.245, 0.6777]], "relaxed_in": "r²SCAN+rVV10", "starting_structure": "a measured one from the Crystallography Open Database"}, "values": {"host_band_gap_eV": 1.09, "stable_charges": null, "transition_levels": [{"charges": "+1/0", "above_valence_band_eV": null, "below_conduction_band_eV": null}, {"charges": "0/-1", "above_valence_band_eV": null, "below_conduction_band_eV": null}]}, "ground_state": {"method": "r²SCAN+rVV10", "program": "our DFT code", "energy_above_hull_meV_per_atom": 0, "magnetic_order": "none"}, "notes_on_the_results": {"notes": ["Charges from +1 to −1 were calculated, in a supercell of 64 atoms whose images lie 10.1 Å apart. There, at one mean-value k-point, away from Γ, VASP relaxed ten defect structures with PBEsol, and then, with r²SCAN+rVV10, the best at each charge that the defect held. A relaxation stops, often at its first step in the second functional, once it is predicted to gain under 4 meV more in the first or 8 meV in the second, and that gain is counted. One that runs out of steps may have up to 50 meV left. The size correction (after Kumagai and Oba) uses a static permittivity of 6.5 to 9.9 by axis, from our DFT code's perturbation theory with r²SCAN. That functional gives this crystal a direct gap of only 0.51 eV, so the permittivity is a rough one, from a coarse k-mesh that avoids the points of high symmetry. Of three sites it is on the one that is lowest at a charge of −1, by 0.85 and 0.95 eV in PBEsol. Its other charges were started only there, and on another site its levels may differ. Of the five sites that Br has, only three were calculated.", "VASP then ran HSE06 on three of the defect's structures and on the perfect cell, with the atoms held. Those are the states that were stable in r²SCAN or might become so, and the hybrid hasn't tested any other charge. The valence-band top is the perfect cell's highest level, moved by r²SCAN's step from its k-point to the true top, and the gap of 1.1 eV is HSE06's by our DFT code.", "In a hybrid, at least one of this crystal's defects came out stable throughout the gap with its spin spread over many atoms. So the host's own atoms probably take moments in any cell that has spin, which then lies far too low beside those that were run without it. No charge or level here is settled.", "As the Fermi level rises through the gap, the defect's charge seems to go from +1 to 0, then −1. (+1/0) isn't settled, and came out 0.07 eV above the valence-band top and 1.03 eV below the conduction-band bottom. (0/−1) isn't settled, and came out 0.95 eV above the valence-band top and 0.14 eV below the conduction-band bottom.", "Counting from the valence-band top, the study from r²SCAN+rVV10's energies, in the same gap, has (+1/0) at 0.10 eV; (0/−1) at 0.91 eV.", "At a charge of −1, it has 3 Nb at 2.06 to 2.13 Å, where Br had 3 Nb at 2.56 to 2.63 Å, and lies 0.7 Å off the site. At a charge of 0, with one unpaired electron and 76% of the atoms' spin on two Nb, it has 3 Nb at 2.06 to 2.13 Å, where Br had 3 Nb at 2.56 to 2.63 Å, and lies 0.7 Å off the site. At a charge of +1, it has 3 Nb at 2.04 to 2.16 Å, where Br had 3 Nb at 2.56 to 2.63 Å, and lies 0.8 Å off the site.", "The remaining notes are on the crystal's structure and ground state.", "In r²SCAN+rVV10, a gap as narrow as this crystal's is often half the real one, or less."], "on_the_method": {"known_error": "Only two deep acceptors' levels were checked, which were 0.06 and 0.13 eV deeper than measured."}}, "run_times": {"this_property": ["Our DFT code, r²SCAN single point (32 atoms, 12 k-points): 16 s on 4 vCPUs (AMD EPYC).", "Our DFT code, r²SCAN single point (32 atoms, 60 k-points): 17 s on 16 vCPUs (AMD EPYC).", "Our DFT code, r²SCAN single point with band energies, 3 runs (32 atoms): from 9 s (24 k-points, bands at 4 k-points) to 27 s (36 k-points, bands at 39 k-points) on 16 vCPUs (AMD EPYC), summing to 58 s.", "Our DFT code, HSE06 single point with band energies (32 atoms, 12 k-points, bands at 2 k-points): 3.6 min on 32 vCPUs (AMD EPYC).", "Our DFT code, r²SCAN DFPT permittivity and Born charges with their ground state (32 atoms, 12 k-points): 12 min on 16 vCPUs (Intel Xeon).", "Our DFT code, r²SCAN DFPT Γ-point phonons with their ground state (32 atoms, 12 k-points): 86 min on 16 vCPUs (AMD EPYC).", "pydefect, finite-size charge corrections, 12 runs: 2 to 4 s each on 4 vCPUs, summing to 34 s.", "Its runs, timed or not, include those on the perfect crystal, and the semilocal search for the defect's structures."]}}